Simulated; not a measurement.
{"step": "SiH2F* → SiHF* + H*", "face": "PtSi(011)", "about": "Part of a network of reactions for the thermal atomic layer deposition of PtSi on itself. The slab was cut from the crystal at rev-vdW-DF2's lattice (a = 5.657, b = 3.626, c = 5.967 Å), and is 8.2 Å thick, with its lowest 50% of atoms held and Si outermost. In rev-vdW-DF2 it had the lowest surface energy of 37 endings of 9 low-index faces that aren't polar, each in its smallest cell, at chemical potentials midway between those of the film's equilibria with its two neighbouring solids. In rev-vdW-DF2's tests of this slab with Cl, CO and an adatom, a finer k-mesh than the energies' moved an energy of adsorption by up to 0.02 eV (1.4%), and more held layers by 0.11 eV (9.7%), where the percentages are of those energies' mean size.", "method": "Plane-wave PAW DFT in our DFT code. rev-vdW-DF2 made the structures and vibrations, from starts that learned potentials proposed, and r²SCAN+rVV10, optB88-vdW and RPBE are single points on those structures. optB88-vdW is close kin to rev-vdW-DF2, so their agreement shows little, and RPBE has no dispersion, so it binds large fragments too weakly. A star marks what is adsorbed. Each fragment is alone in its cell on a clean face, where a film that grows is crowded and rough. Energies are electronic, with no zero-point energy unless they say so. The slab is Pt48Si48, with its lowest 48 atoms held, in a cell of 1.58 nm² by 25 Å, with a dipole correction. Its k-mesh is 2×2 shifted for structures and 2×2 shifted for energies, which are extrapolated from a Gaussian smearing of 0.2 eV. Each energy had a search for lower electronic states. rev-vdW-DF2's also tested for a magnet, and the other methods have spin only where it found one. Wavenumbers are with the slab held still, so by the reduced mass the stretch of a bond to one of its atoms is too low, by up to about half where that atom is much the lighter. Reactants and products are each at their lowest found, and apart, from runs that aren't among those timed here. Atoms count as bonded within 1.22 times the sum of their covalent radii plus 0.1 Å, and hollows of different stacking aren't told apart.", "search": "The learned potential PET-MAD began 18 scans and 40 guesses with the bonds half made, and refined the lowest, which it also tried at 24 other places. Another learned potential climbed from 32 copies of the lowest tops. DFT tried 4 of the lowest paths, and a lower one may exist. Moves between sites and conformers are taken to be faster than the step. One calculator jumped between all these structures, which is the likely cause of any warning on its trajectory's energy.", "known_errors": ["Against 15 barriers of small molecules on Ru, Rh, Ir and NiAl, derived from measurements (three are those of functionals that match molecular beams, one of them RPBE), the mean absolute error was 0.41 eV (46% of the mean size) in rev-vdW-DF2, 0.50 (55%) in r²SCAN+rVV10, 0.35 (39%) in optB88-vdW and 0.16 (18%) in RPBE. On average rev-vdW-DF2 put the 7 from the gas 0.56 eV (77%) too low, the 5 splittings on the surface 0.29 eV (31%) too low and the 3 recombinations 0.28 eV (22%) too high. In rev-vdW-DF2, 29 differences between them of over 0.2 eV (0.87 on average) were 58% off, and 86% had the right sign. So rev-vdW-DF2 missed our pass mark (0.2 eV and 25%, with differences under 50% off and 85% right in sign). RPBE met it. Trends between faces are barely tested. No measured case had a halogen, a precursor or a large ligand, or was on Mo or a silicide.", "A random 162 steps were searched again on PET-MAD alone, about three times as hard and from another seed. In rev-vdW-DF2 its top was over 0.1 eV lower (about 14% of a typical barrier) in 24, and that much higher in 11. Only 10 of the lower ones were converged saddles that lead to the products, and those were at most 0.5 eV lower.", "As a test of the program alone, VASP made r²SCAN+rVV10 single points on the same structures for 1099 steps of smaller fragments without spin. Its barriers differed from our DFT code's by a mean 0.004 eV (0.6% of their mean size), and by at most 0.03."], "outcome": "The top is a saddle that was converged on DFT's forces, with a negative curvature along its mode. DFT relaxations from its two sides gave the structures before and after it. Those could stop at 0.05 eV/Å, so either may be a shelf and no true minimum.", "top_above_the_reactants_eV": {"rev-vdW-DF2": 0.42, "r²SCAN+rVV10": 0.5, "optB88-vdW": 0.5, "RPBE": 0.65, "range": "0.23 eV, 44% of their mean size (0.08 eV without RPBE)"}, "reaction_energy_eV": {"rev-vdW-DF2": -0.37, "r²SCAN+rVV10": -0.41, "optB88-vdW": -0.31, "RPBE": -0.24, "range": "0.17 eV, 51% of their mean size (0.10 eV without RPBE)", "signs": "agree"}, "rates": {"about": "By transition-state theory, at kT/h over the highest in free energy of the top and the two sides, with no tunnelling, diffusion or count of equivalent paths. Where two fragments meet, a constant is per site, and is to be multiplied by both coverages. The adsorbate's atoms vibrate harmonically on a rigid slab, with imaginary modes and those under 50 cm⁻¹ raised to that, which understates the entropy of what is loosely bound.", "°C": [200, 300, 400], "forward": {"rev-vdW-DF2_zero_point_change_to_the_top_eV": -0.05, "rev-vdW-DF2_prefactor_over_the_top_at_300_°C_per_s": "6.2e+11", "log10_rate_constant_per_s": {"rev-vdW-DF2": [7.8, 8.5, 9.0], "r²SCAN+rVV10": [7.0, 7.8, 8.4], "optB88-vdW": [7.0, 7.8, 8.4], "RPBE": [5.4, 6.5, 7.3], "range": [2.4, 2.0, 1.7], "range_without_RPBE": [0.8, 0.7, 0.6]}}, "backward": {"rev-vdW-DF2_zero_point_change_to_the_top_eV": -0.03, "rev-vdW-DF2_prefactor_over_the_top_at_300_°C_per_s": "4.4e+12", "log10_rate_constant_per_s": {"rev-vdW-DF2": [4.5, 6.0, 7.0], "r²SCAN+rVV10": [3.4, 5.0, 6.1], "optB88-vdW": [4.4, 5.8, 6.9], "RPBE": [3.6, 5.2, 6.3], "range": [1.1, 1.0, 0.9], "range_without_RPBE": [1.1, 1.0, 0.9]}}}, "in_rev-vdW-DF2": {"apart": {"SiH2F*": "Si to 1 Si", "SiHF*": "Si to 2 Pt and 1 Si", "H*": "H to 1 Si"}, "along_the_path": {"before": {"eV_against_the_top_on_the_structures_mesh": 0.0, "parting_Si2–H3_Å": 1.7, "bonded": "Si to 1 Pt; H to 1 Si"}, "top": {"eV_against_the_top_on_the_structures_mesh": 0.0, "parting_Si2–H3_Å": 1.84, "bonded": "Si to 2 Pt; H to 1 Si"}, "after": {"eV_against_the_top_on_the_structures_mesh": -0.56, "parting_Si2–H3_Å": 3.17, "bonded": "Si to 2 Pt; H to 1 Si"}}, "at_the_top": {"bonds_to_the_slab_Å": {"Si2–Pt(s)": [2.36, 2.98], "H3–Si(s)": [1.6]}, "own_bonds_Å": {"F1–Si2": 1.62, "Si2–H3": 1.84, "Si2–H4": 1.49}, "bader_charge_e": -0.02, "bader_charges_e": {"F1": -0.85, "Si2": 2.1, "H3": -0.65, "H4": -0.62}, "work_function_eV": {"clean": 5.07, "with_it": 5.08}, "d_band_centre_of_the_bonded_atoms_when_clean_eV": -3.4, "largest_move_of_a_slab_atom_Å": 0.29, "wavenumbers_cm-1": "40i 59 155 180 307 483 593 726 805 807 1590 2121", "structure_Å": "F1 0.00 0.00 2.38; Si2 0.09 1.14 1.23; H3 -1.75 1.09 1.20; H4 0.16 2.42 1.99; Pt(s) -0.68 2.59 -1.26; Pt(s) 1.35 0.56 -0.68; Si(s) -2.55 1.35 -0.17"}}, "run_times": ["a search for a fragment's poses with the learned potential PET-MAD (100 atoms): 153 s on 16 vCPUs (AMD EPYC).", "a search for a step's saddles with the learned potential PET-MAD (100 atoms): 1,401 s on 16 vCPUs (AMD EPYC).", "rev-vdW-DF2 search for a saddle and its ends in our DFT code, with the learned potential PET-MAD choosing the steps, 2 runs (100 atoms): 378 to 1,065 s each on 16 vCPUs (AMD EPYC).", "rev-vdW-DF2 relaxation of a slab in our DFT code (96 atoms): 43 s on 16 vCPUs (AMD EPYC).", "rev-vdW-DF2 single point on a slab in our DFT code, with a search for lower electronic states, 3 runs (96 to 100 atoms): 25 to 295 s each on 16 vCPUs (AMD EPYC).", "r²SCAN+rVV10 single point on a slab in our DFT code, with a search for lower electronic states, 2 runs (96 to 100 atoms): 137 to 149 s each on 16 vCPUs (AMD EPYC).", "optB88-vdW single point on a slab in our DFT code, with a search for lower electronic states, 2 runs (96 to 100 atoms): 42 to 58 s each on 16 vCPUs (AMD EPYC).", "RPBE single point on a slab in our DFT code, with a search for lower electronic states, 2 runs (96 to 100 atoms): 25 to 43 s each on 16 vCPUs (AMD EPYC).", "searches for saddles and their ends with a learned potential, and not DFT (100 atoms): 22 s on one shared H100.", "rev-vdW-DF2 force constants of an adsorbate by finite differences in our DFT code (100 atoms): 1,562 s on 16 vCPUs (Intel Xeon)."]}